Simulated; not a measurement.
{"series": "Ta adatoms at an A step (with a square microfacet) of metals' close-packed faces", "what_changes": "the substrate's metal", "about": "These values are gathered from the members' own records, and the series may have further members that aren't given here. A pair of members is compared in the methods that have both. The methods disagree on it if two put it in opposite orders, each by more than any stated margin, and it's otherwise too close to tell if one is within that margin. Signs are counted likewise. A percentage is null where the mean size is within the margin. Agreement between methods doesn't show that they're right.", "quantities": [{"quantity": "energy at the step's foot, from the terrace, in eV", "methods_and_checks": ["Plane-wave PAW in the DFT code. Sites and paths were searched on a learned potential that was corrected to each member's first method, and were converged in every semilocal one, while any hybrid's values are single points. The steps lie only four to six rows apart, and wider terraces weren't tried. That, the slab's thinness and its k-mesh can each move a small value by a large part of itself. It is negative where the step's foot binds the adatom more strongly than the terrace does. It wasn't checked against measurements."], "members": [{"member": "Mg(0001)", "note": "Its own record lists a doubt, and the adatom is only metastable on the surface.", "r²SCAN+rVV10": -1.166}, {"member": "Al(111)", "note": "Its own record lists a doubt, and the adatom is only metastable on the surface.", "r²SCAN+rVV10": -1.663, "PBEsol": -1.567, "RPBE": -1.465}, {"member": "Ti(0001)", "note": "Its own record lists a doubt, and the adatom is only metastable on the surface.", "PBEsol": -1.0, "RPBE": -0.951}, {"member": "Co(0001)", "RPBE": -0.833, "r²SCAN+rVV10": -0.771}, {"member": "fcc Co(111)", "note": "Its own record lists a doubt, and the adatom is only metastable on the surface.", "RPBE": -0.687, "r²SCAN+rVV10": -0.565}, {"member": "Ni(111)", "note": "Its own record lists a doubt, and the adatom is only metastable on the surface.", "RPBE": -1.318, "r²SCAN+rVV10": -1.515}, {"member": "Cu(111)", "note": "Its own record lists a doubt, and the adatom is only metastable on the surface.", "r²SCAN+rVV10": -1.203, "PBEsol": -1.306, "RPBE": -1.062}, {"member": "Ru(0001)", "note": "Its own record lists a doubt.", "PBEsol": -1.32, "r²SCAN+rVV10": -1.304, "RPBE": -1.131}, {"member": "Rh(111)", "note": "Its own record lists a doubt, and the adatom is only metastable on the surface.", "PBEsol": -1.265, "r²SCAN+rVV10": -1.271, "RPBE": -1.082}, {"member": "Pd(111)", "note": "Its own record lists a doubt, and the adatom is only metastable on the surface.", "PBEsol": -1.662, "r²SCAN+rVV10": -1.658, "RPBE": -1.446}, {"member": "Hf(0001)", "note": "Its own record lists a doubt.", "PBEsol": -1.377}, {"member": "Re(0001)", "r²SCAN+rVV10": -1.298, "PBEsol": -1.301, "RPBE": -1.128}, {"member": "Os(0001)", "r²SCAN+rVV10": -1.653, "PBEsol": -1.609, "RPBE": -1.415}, {"member": "Ir(111)", "r²SCAN+rVV10": -1.636, "PBEsol": -1.601, "RPBE": -1.373}, {"member": "Pt(111)", "note": "Its own record lists a doubt, and the adatom is only metastable on the surface.", "PBEsol": -1.766, "r²SCAN+rVV10": -1.757, "RPBE": -1.521}, {"member": "Au(111)", "note": "Its own record lists a doubt, and the adatom is only metastable on the surface.", "r²SCAN+rVV10": -1.569, "PBEsol": -1.626}], "agreement": {"margin": 0.02, "RPBE against r²SCAN+rVV10": {"on_each_member's_sign": {"agree": 12, "disagree": 0}, "on_each_pair's_order": {"agree": 60, "disagree": 0, "too_close_to_tell": 6}, "mean_difference": 0.153, "mean_absolute_difference_as_percent_of_the_mean_size": 13.5, "mean_absolute_difference_in_changes_between_members_as_percent_of_their_mean_size": 28.7}, "PBEsol against r²SCAN+rVV10": {"on_each_member's_sign": {"agree": 10, "disagree": 0}, "on_each_pair's_order": {"agree": 33, "disagree": 4, "too_close_to_tell": 8}, "mean_difference": -0.0011, "mean_absolute_difference_as_percent_of_the_mean_size": 2.5, "mean_absolute_difference_in_changes_between_members_as_percent_of_their_mean_size": 26.3}}}, {"quantity": "adsorption energy at the step's foot, in eV", "methods_and_checks": ["Plane-wave PAW in the DFT code. Sites and paths were searched on a learned potential that was corrected to each member's first method, and were converged in every semilocal one, while any hybrid's values are single points. The steps lie only four to six rows apart, and wider terraces weren't tried. That, the slab's thinness and its k-mesh can each move a small value by a large part of itself. An adsorption energy is from the clean slab and the free atom, and is negative where the atom binds. Against 26 measured adsorption energies of metal atoms, nearly all on metals, r²SCAN+rVV10's median error is 26% (0.53 eV; always guessing the measured median gives 15%), and it binds too strongly in 21. That misses our mark of 10%."], "members": [{"member": "Mg(0001)", "note": "Its own record lists a doubt, and the adatom is only metastable on the surface.", "r²SCAN+rVV10": -3.938, "PBEsol": -4.398}, {"member": "Al(111)", "note": "Its own record lists a doubt, and the adatom is only metastable on the surface.", "r²SCAN+rVV10": -6.014, "PBEsol": -6.702, "RPBE": -5.481}, {"member": "Ti(0001)", "note": "Its own record lists a doubt, and the adatom is only metastable on the surface.", "PBEsol": -7.743, "r²SCAN+rVV10": -6.956, "RPBE": -6.361}, {"member": "Co(0001)", "RPBE": -6.847, "r²SCAN+rVV10": -7.3}, {"member": "fcc Co(111)", "note": "Its own record lists a doubt, and the adatom is only metastable on the surface.", "RPBE": -6.861, "r²SCAN+rVV10": -7.193}, {"member": "Ni(111)", "note": "Its own record lists a doubt, and the adatom is only metastable on the surface.", "RPBE": -7.168, "r²SCAN+rVV10": -7.733}, {"member": "Cu(111)", "note": "Its own record lists a doubt, and the adatom is only metastable on the surface.", "r²SCAN+rVV10": -5.446, "PBEsol": -6.12, "RPBE": -4.553}, {"member": "Zr(0001)", "note": "Its own record lists a doubt, and the adatom is only metastable on the surface.", "PBEsol": -7.605, "r²SCAN+rVV10": -6.74, "RPBE": -6.186}, {"member": "Ru(0001)", "note": "Its own record lists a doubt.", "PBEsol": -9.661, "r²SCAN+rVV10": -9.071, "RPBE": -8.08}, {"member": "Rh(111)", "note": "Its own record lists a doubt, and the adatom is only metastable on the surface.", "PBEsol": -10.004, "r²SCAN+rVV10": -9.419, "RPBE": -8.385}, {"member": "Pd(111)", "note": "Its own record lists a doubt, and the adatom is only metastable on the surface.", "PBEsol": -9.82, "r²SCAN+rVV10": -9.028, "RPBE": -8.14}, {"member": "Hf(0001)", "note": "Its own record lists a doubt.", "PBEsol": -7.564, "r²SCAN+rVV10": -6.87, "RPBE": -6.221}, {"member": "Re(0001)", "r²SCAN+rVV10": -8.714, "PBEsol": -9.31, "RPBE": -7.806}, {"member": "Os(0001)", "r²SCAN+rVV10": -9.577, "PBEsol": -10.054, "RPBE": -8.514}, {"member": "Ir(111)", "r²SCAN+rVV10": -10.056, "PBEsol": -10.466, "RPBE": -8.905}, {"member": "Pt(111)", "note": "Its own record lists a doubt, and the adatom is only metastable on the surface.", "PBEsol": -10.366, "r²SCAN+rVV10": -9.852, "RPBE": -8.811}, {"member": "Au(111)", "note": "Its own record lists a doubt, and the adatom is only metastable on the surface.", "r²SCAN+rVV10": -5.977, "PBEsol": -6.637}], "agreement": {"margin": 0.02, "all methods": {"on_each_member's_sign": {"agree": 17, "disagree": 0}, "on_each_pair's_order": {"agree": 127, "disagree": 2, "too_close_to_tell": 1}}, "RPBE against r²SCAN+rVV10": {"on_each_member's_sign": {"agree": 15, "disagree": 0}, "on_each_pair's_order": {"agree": 103, "disagree": 1, "too_close_to_tell": 1}, "mean_difference": 0.777, "mean_absolute_difference_as_percent_of_the_mean_size": 9.7, "mean_absolute_difference_in_changes_between_members_as_percent_of_their_mean_size": 17.6}, "PBEsol against r²SCAN+rVV10": {"on_each_member's_sign": {"agree": 14, "disagree": 0}, "on_each_pair's_order": {"agree": 89, "disagree": 2}, "mean_difference": -0.628, "mean_absolute_difference_as_percent_of_the_mean_size": 8.2, "mean_absolute_difference_in_changes_between_members_as_percent_of_their_mean_size": 7.1}}}, {"quantity": "barrier for hopping along the step's foot, in eV", "methods_and_checks": ["Plane-wave PAW in the DFT code. Sites and paths were searched on a learned potential that was corrected to each member's first method, and were converged in every semilocal one, while any hybrid's values are single points. The steps lie only four to six rows apart, and wider terraces weren't tried. That, the slab's thinness and its k-mesh can each move a small value by a large part of itself. A barrier for hopping is the highest saddle on the lowest route that was found from the adatom's lowest site to a copy of it, less that site's energy. Against 5 measured barriers along steps, r²SCAN+rVV10's median error is 35% (0.27 eV), and against 10 measured Ehrlich–Schwoebel barriers it is 0.15 eV (120% of their mean size), with 0.68 eV the worst. PBEsol's are 39% and 136%, and RPBE's 30% and 98%. Always guessing the median measured value would err by 18% and 0.05 eV (44%), so both miss our marks. It was noticed afterwards that one measured descent probably counts from a trap at the step's brink. Counted so, r²SCAN+rVV10's median error falls to 0.10 eV (85%), which still misses. Real steps have kinks, at which descent can be easier."], "members": [{"member": "Co(0001)", "RPBE": 0.425, "r²SCAN+rVV10": 0.267}, {"member": "fcc Co(111)", "note": "Its own record lists a doubt, and the adatom is only metastable on the surface.", "RPBE": 0.167, "r²SCAN+rVV10": 0.154}, {"member": "Ni(111)", "note": "Its own record lists a doubt, and the adatom is only metastable on the surface.", "RPBE": 0.432, "r²SCAN+rVV10": 0.37}, {"member": "Cu(111)", "note": "Its own record lists a doubt, and the adatom is only metastable on the surface.", "r²SCAN+rVV10": 0.308, "PBEsol": 0.342, "RPBE": 0.327}, {"member": "Ru(0001)", "note": "Its own record lists a doubt.", "PBEsol": 0.971, "r²SCAN+rVV10": 0.966, "RPBE": 0.898}, {"member": "Rh(111)", "note": "Its own record lists a doubt, and the adatom is only metastable on the surface.", "PBEsol": 0.702, "r²SCAN+rVV10": 0.69, "RPBE": 0.671}, {"member": "Pd(111)", "note": "Its own record lists a doubt, and the adatom is only metastable on the surface.", "PBEsol": 0.87, "r²SCAN+rVV10": 0.866, "RPBE": 0.829}, {"member": "Hf(0001)", "note": "Its own record lists a doubt.", "PBEsol": 0.849, "r²SCAN+rVV10": 0.776, "RPBE": 0.86}, {"member": "Re(0001)", "r²SCAN+rVV10": 0.587, "PBEsol": 0.629, "RPBE": 0.593}, {"member": "Os(0001)", "r²SCAN+rVV10": 1.211, "PBEsol": 1.222, "RPBE": 1.143}, {"member": "Ir(111)", "r²SCAN+rVV10": 1.022, "PBEsol": 1.014, "RPBE": 0.974}, {"member": "Pt(111)", "note": "Its own record lists a doubt, and the adatom is only metastable on the surface.", "PBEsol": 1.065, "r²SCAN+rVV10": 1.014, "RPBE": 0.949}], "agreement": {"margin": 0.02, "r²SCAN+rVV10 against RPBE": {"on_each_member's_sign": {"agree": 12, "disagree": 0}, "on_each_pair's_order": {"agree": 62, "disagree": 2, "too_close_to_tell": 2}, "mean_difference": -0.00308, "mean_absolute_difference_as_percent_of_the_mean_size": 7.8, "mean_absolute_difference_in_changes_between_members_as_percent_of_their_mean_size": 22.3}, "PBEsol against RPBE": {"on_each_member's_sign": {"agree": 9, "disagree": 0}, "on_each_pair's_order": {"agree": 34, "disagree": 2}, "mean_difference": 0.0467, "mean_absolute_difference_as_percent_of_the_mean_size": 6.1, "mean_absolute_difference_in_changes_between_members_as_percent_of_their_mean_size": 15.7}}}, {"quantity": "Ehrlich–Schwoebel barrier, by a hop, in eV", "methods_and_checks": ["Plane-wave PAW in the DFT code. Sites and paths were searched on a learned potential that was corrected to each member's first method, and were converged in every semilocal one, while any hybrid's values are single points. The steps lie only four to six rows apart, and wider terraces weren't tried. That, the slab's thinness and its k-mesh can each move a small value by a large part of itself. An Ehrlich–Schwoebel barrier is the descent's saddle less that of the terrace's hop. Against 5 measured barriers along steps, r²SCAN+rVV10's median error is 35% (0.27 eV), and against 10 measured Ehrlich–Schwoebel barriers it is 0.15 eV (120% of their mean size), with 0.68 eV the worst. PBEsol's are 39% and 136%, and RPBE's 30% and 98%. Always guessing the median measured value would err by 18% and 0.05 eV (44%), so both miss our marks. It was noticed afterwards that one measured descent probably counts from a trap at the step's brink. Counted so, r²SCAN+rVV10's median error falls to 0.10 eV (85%), which still misses. Real steps have kinks, at which descent can be easier."], "members": [{"member": "Co(0001)", "RPBE": 1.131, "r²SCAN+rVV10": 1.4}, {"member": "fcc Co(111)", "note": "Its own record lists a doubt, and the adatom is only metastable on the surface.", "RPBE": 1.179, "r²SCAN+rVV10": 1.523}, {"member": "Ni(111)", "note": "Its own record lists a doubt, and the adatom is only metastable on the surface.", "RPBE": 1.327, "r²SCAN+rVV10": 1.324}, {"member": "Cu(111)", "note": "Its own record lists a doubt, and the adatom is only metastable on the surface.", "r²SCAN+rVV10": 1.044, "PBEsol": 1.164, "RPBE": 0.933}, {"member": "Ru(0001)", "note": "Its own record lists a doubt.", "PBEsol": 1.044, "r²SCAN+rVV10": 1.091, "RPBE": 0.934}, {"member": "Rh(111)", "note": "Its own record lists a doubt, and the adatom is only metastable on the surface.", "PBEsol": 1.125, "r²SCAN+rVV10": 1.175, "RPBE": 1.024}, {"member": "Pd(111)", "note": "Its own record lists a doubt, and the adatom is only metastable on the surface.", "PBEsol": 1.626, "r²SCAN+rVV10": 1.685, "RPBE": 1.584}, {"member": "Hf(0001)", "note": "Its own record lists a doubt.", "PBEsol": 1.765}, {"member": "Re(0001)", "r²SCAN+rVV10": 1.024, "PBEsol": 1.002, "RPBE": 0.905}, {"member": "Os(0001)", "r²SCAN+rVV10": 0.84, "PBEsol": 0.82, "RPBE": 0.704}, {"member": "Ir(111)", "r²SCAN+rVV10": 0.741, "PBEsol": 0.693, "RPBE": 0.627}, {"member": "Pt(111)", "note": "Its own record lists a doubt, and the adatom is only metastable on the surface.", "PBEsol": 1.106, "r²SCAN+rVV10": 1.148, "RPBE": 1.093}], "agreement": {"margin": 0.02, "r²SCAN+rVV10 against RPBE": {"on_each_member's_sign": {"agree": 11, "disagree": 0}, "on_each_pair's_order": {"agree": 50, "disagree": 3, "too_close_to_tell": 2}, "mean_difference": 0.141, "mean_absolute_difference_as_percent_of_the_mean_size": 13.6, "mean_absolute_difference_in_changes_between_members_as_percent_of_their_mean_size": 33.1}, "PBEsol against RPBE": {"on_each_member's_sign": {"agree": 8, "disagree": 0}, "on_each_pair's_order": {"agree": 24, "disagree": 2, "too_close_to_tell": 2}, "mean_difference": 0.097, "mean_absolute_difference_as_percent_of_the_mean_size": 9.9, "mean_absolute_difference_in_changes_between_members_as_percent_of_their_mean_size": 22.6}}}, {"quantity": "Ehrlich–Schwoebel barrier, by exchange, in eV", "methods_and_checks": ["Plane-wave PAW in the DFT code. Sites and paths were searched on a learned potential that was corrected to each member's first method, and were converged in every semilocal one, while any hybrid's values are single points. The steps lie only four to six rows apart, and wider terraces weren't tried. That, the slab's thinness and its k-mesh can each move a small value by a large part of itself. An Ehrlich–Schwoebel barrier is the descent's saddle less that of the terrace's hop. Against 5 measured barriers along steps, r²SCAN+rVV10's median error is 35% (0.27 eV), and against 10 measured Ehrlich–Schwoebel barriers it is 0.15 eV (120% of their mean size), with 0.68 eV the worst. PBEsol's are 39% and 136%, and RPBE's 30% and 98%. Always guessing the median measured value would err by 18% and 0.05 eV (44%), so both miss our marks. It was noticed afterwards that one measured descent probably counts from a trap at the step's brink. Counted so, r²SCAN+rVV10's median error falls to 0.10 eV (85%), which still misses. Real steps have kinks, at which descent can be easier."], "members": [{"member": "Co(0001)", "RPBE": 0.228, "r²SCAN+rVV10": 0.361}, {"member": "fcc Co(111)", "note": "Its own record lists a doubt, and the adatom is only metastable on the surface.", "RPBE": 0.272, "r²SCAN+rVV10": 0.54}, {"member": "Ni(111)", "note": "Its own record lists a doubt, and the adatom is only metastable on the surface.", "RPBE": -0.04, "r²SCAN+rVV10": 0.128}, {"member": "Cu(111)", "note": "Its own record lists a doubt, and the adatom is only metastable on the surface.", "r²SCAN+rVV10": 0.004, "PBEsol": -0.048, "RPBE": -0.073}, {"member": "Ru(0001)", "note": "Its own record lists a doubt.", "PBEsol": 0.197, "r²SCAN+rVV10": 0.174, "RPBE": 0.148}, {"member": "Rh(111)", "note": "Its own record lists a doubt, and the adatom is only metastable on the surface.", "PBEsol": 0.094, "r²SCAN+rVV10": 0.096, "RPBE": 0.048}, {"member": "Pd(111)", "note": "Its own record lists a doubt, and the adatom is only metastable on the surface.", "PBEsol": 0.169, "r²SCAN+rVV10": 0.205, "RPBE": 0.152}, {"member": "Hf(0001)", "note": "Its own record lists a doubt.", "PBEsol": 0.081}, {"member": "Re(0001)", "r²SCAN+rVV10": 0.502, "PBEsol": 0.491, "RPBE": 0.506}, {"member": "Os(0001)", "r²SCAN+rVV10": 0.458, "PBEsol": 0.484, "RPBE": 0.41}, {"member": "Ir(111)", "r²SCAN+rVV10": 0.091, "PBEsol": 0.098, "RPBE": 0.047}, {"member": "Pt(111)", "note": "Its own record lists a doubt, and the adatom is only metastable on the surface.", "PBEsol": -0.289, "r²SCAN+rVV10": -0.214, "RPBE": -0.221}], "agreement": {"margin": 0.02, "r²SCAN+rVV10 against RPBE": {"on_each_member's_sign": {"agree": 9, "disagree": 1, "too_close_to_tell": 1}, "on_each_pair's_order": {"agree": 49, "disagree": 4, "too_close_to_tell": 2}, "mean_difference": 0.0789, "mean_absolute_difference_as_percent_of_the_mean_size": 40.8, "mean_absolute_difference_in_changes_between_members_as_percent_of_their_mean_size": 34.4}, "PBEsol against RPBE": {"on_each_member's_sign": {"agree": 8, "disagree": 0}, "on_each_pair's_order": {"agree": 25, "disagree": 0, "too_close_to_tell": 3}, "mean_difference": 0.0224, "mean_absolute_difference_as_percent_of_the_mean_size": 21.5, "mean_absolute_difference_in_changes_between_members_as_percent_of_their_mean_size": 18.2}}}]}